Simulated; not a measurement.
{"formula": "YAg(CO3)2", "space_group": "C2/c", "property": "spin–orbit splittings at the band edges", "method": {"name": "r²SCAN with spin–orbit coupling", "program": "dft", "known_error": "In our tests on 11 semiconductors with no atom heavier than tellurium, r²SCAN's split-off energies were typically 5% under the measured ones (in Carrier and Wei, arXiv:cond-mat/0403409), while its gaps are usually too narrow, and its spin splittings have had only one test against measurement (Sakano et al., arXiv:1205.3005)."}, "notes": ["The bands, and so the gap, were made self-consistent with spin–orbit coupling, with no atom moved.", "The crystal has an inversion, which with time reversal keeps every level twofold, so no band's spins are split.", "Coordinates of k are in the reciprocal axes of the conventional cell.", "The remaining notes are on the crystal's structure and ground state.", "r²SCAN puts Cu's and Ag's filled d levels too high, so such a compound's gap is typically 0.8 to 1.5 eV too narrow, and can close."], "structure": {"cell": {"a": 9.583, "b": 8.234, "c": 7.195, "beta": 119.97}, "sites": [["Ag", "4e", 0, 0.0704, 0.25], ["Y", "4e", 0, 0.5873, 0.25], ["C", "8f", 0.239, 0.3642, 0.2792], ["O", "8f", 0.0932, 0.3753, 0.1169], ["O", "8f", 0.1537, 0.2151, 0.7327], ["O", "8f", 0.2364, 0.0565, 0.5526]], "relaxed_in": "r²SCAN", "starting_structure": "a calculated one from the Alexandria database"}, "values": {"r²SCAN_gap_without_the_coupling_eV": 3.63, "r²SCAN_gap_with_the_coupling_eV": 3.6, "valence_top_at": "near k = (0.17, 0, 0.17)", "conduction_bottom_at": "Γ", "valence_spin_splitting_meV": 0, "valence_spin_splitting_coefficient_α_eV_Å": 0, "conduction_spin_splitting_meV": 0, "conduction_spin_splitting_coefficient_α_eV_Å": 0}, "ground_state": {"method": "r²SCAN", "program": "dft", "energy_above_hull_meV_per_atom": 9, "magnetic_order": "none"}, "notes_on_the_results": {"notes": ["Without the coupling, neither edge is a threefold level that lies clear of the other bands, so no split-off energy is given."]}, "run_times": {"this_property": ["r²SCAN+SOC single point with band energies (20 atoms, 36 k-points, with a search for the band edges over many further k-points): 15 s on 16 vCPUs (AMD EPYC)."]}}